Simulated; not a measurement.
{"formula": "Zr3Fe2Ga4", "space_group": "C2/m", "property": "plasma frequency and Fermi velocity", "method": {"name": "r²SCAN", "program": "The DFT code and BoltzTraP2 26.3.1", "known_error": "In our tests on 28 metals, its plasma frequencies missed the measured ones by 13% in the median and were mostly too high, most of all in the magnets Fe and FeSn, at 1.7 and 2.6 times the measured."}, "notes": ["BoltzTraP2 interpolated the bands from 2882 irreducible k-points. The sums over the Fermi surface are at 300 K, without spin–orbit coupling, averaged over magnetic domains. The plasma frequency is Drude's, unscreened. All electrons are taken to have one mean free path λ, which isn't calculated. Correlations that make electrons heavier are left out.", "These are the figures of the magnetic order that is given, and can change much with that order.", "The remaining notes are on the crystal's structure and ground state.", "r²SCAN puts the magnetic metals Cr, Fe and Co too low in energy beside many of their compounds, so one that has been made can seem unstable, most of all where that element is among its competing phases.", "r²SCAN can give a metal moments that are too large, or that the real one lacks, and can choose the wrong order."], "caution": "The crystal's structure or ground state is in some doubt; see the notes after the results.", "structure": {"cell": {"a": 9.967, "b": 4.226, "c": 8.025, "beta": 115.14}, "sites": [["Zr", "2a", 0, 0, 0], ["Zr", "4i", 0.3462, 0, 0.3225], ["Fe", "4i", 0.3432, 0, 0.6736], ["Ga", "4i", 0.0739, 0, 0.3981], ["Ga", "4i", 0.2904, 0, 0.9429]], "relaxed_in": "r²SCAN", "starting_structure": "a calculated one from the Alexandria database"}, "values": {"plasma_frequency_eV": 2.0, "rms_fermi_velocity_1e5_m_per_s": 2.36, "resistivity_times_mean_free_path_1e-16_ohm_m2": 31.5, "lowest_plasma_frequency_eV": 1.78, "highest_plasma_frequency_eV": 2.19, "resistivity_times_mean_free_path_along_best_axis_1e-16_ohm_m2": 26.7, "resistivity_times_mean_free_path_along_worst_axis_1e-16_ohm_m2": 36.8}, "ground_state": {"method": "r²SCAN", "program": "dft", "energy_above_hull_meV_per_atom": 83, "magnetic_order": "antiferromagnetic"}, "notes_on_the_results": {"notes": ["The plasma frequency is 2.19 eV at 5° from a, 2.01 along b and 1.78 at 5° from the normal to the ab plane, with a root mean square of 2.00. On their own k-mesh, these sums have 0.47 states per eV and atom at the Fermi level.", "The resistivity times λ is 26.7 × 10⁻¹⁶ Ω m² at 4° from a, 32.5 along b and 36.8 at 4° from the normal to the ab plane, with a harmonic mean of 31.5.", "The remaining notes are on the crystal's structure and ground state.", "A non-collinear magnetic order, of which none was calculated, is likely to be lower.", "In its magnetic order, a distortion strains the crystal by up to 0.3% and shifts atoms by up to 0.01 Å, which is averaged out in the structure that is given."]}, "run_times": {"this_property": ["r²SCAN single point with band energies, 13 runs (18 atoms, 315 k-points, spin-polarised): from 60 s (bands at 136 k-points) to 4.1 min (bands at 379 k-points) on 16 vCPUs, summing to 25 min.", "BoltzTraP2, band interpolation and Boltzmann transport, 4 runs (18 atoms): from 5 s (14 bands, 136 irreducible k-points) to 51 s (16 bands, 2,882 irreducible k-points) on 4 vCPUs (AMD EPYC), summing to 71 s.", "Together these used 6.8 vCPU-hours."]}}